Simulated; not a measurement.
{"formula": "V1.5Al0.5O3", "space_group": "C2/c", "property": "random alloy", "of": {"alloy": "(V1-xAlx)2O3", "x": 0.25}, "method": {"name": "r²SCAN+U (U = 1 eV on V) on a special quasirandom cell of 60 atoms, at 0 K and without the entropy of mixing; the gap is HSE06's without spin–orbit coupling, from that cell's highest filled level to its lowest empty one", "program": "The DFT code, and icet 4.0 for the arrangement", "known_error": "In our tests on seven magnetic oxides of Ti or V, HSE06's gap was 0.9 to 2.2 eV wider than the measured one."}, "notes": ["The gap is that of one small arrangement, whose outermost levels may lie on a few atoms, so it can differ in a larger cell.", "r²SCAN+U can choose the wrong magnetic order for an end member, or give one to a crystal that really has none.", "The distances are means over each shared site's 6 nearest atoms.", "The formation energy is relative to V's fitted energy, fcc Al and O₂'s fitted energy."], "structure": {"cell": {"a": 8.548, "b": 5.01, "c": 5.429, "beta": 122.95}, "sites": [[{"V": 0.75, "Al": 0.25}, "8f", 0.0983, 0.2486, 0.0521], ["O", "4e", 0, 0.0647, 0.25], ["O", "8f", 0.1524, 0.4003, 0.7545]], "relaxed_in": "r²SCAN+U", "starting_structure": "one between the relaxed V2O3 and Al2O3, both begun in the structure of V2O3, which is a measured one from the Crystallography Open Database"}, "values": {"band_gap_eV": 2.31, "mixing_energy_meV_per_atom": 27.4, "interaction_parameter_eV_per_shared_site": 0.365, "formation_energy_eV_per_atom": -2.709, "net_spin_moment_μB_per_atom": 0.0, "mean_sizes_of_spin_moments_in_atomic_spheres_μB": {"V": 1.46}, "density_g_per_cm3": 4.7, "volume_Å3_per_atom": 9.75, "volume_above_vegards_law_percent": 0.4, "mean_nearest_neighbour_distances_Å": {"V–O": 2.02, "Al–O": 1.94}}, "ground_state": {"method": "r²SCAN+U", "program": "dft", "energy_above_hull_meV_per_atom": 27}, "notes_on_the_results": {"notes": ["The cell's spins were started in the antiferromagnetic order that was found for V2O3, with its ions' orbitals filled as in the end members. No other start was tried, so a lower state may exist, and a real alloy's spins may be disordered. The mixing energy is taken from each end member's own lowest state, which for Al2O3 has no moments.", "The structure is the supercell's average, in V2O3's symmetry, and the atoms lie up to 0.12 Å from its sites. A learned potential took the relaxation's first steps, and DFT finished it."]}, "run_times": {"this_property": ["r²SCAN+U single point, 13 runs: from 5 s (10 atoms, 320 k-points, light settings) to 16 s (10 atoms, 108 k-points, spin-polarised) on 4 vCPUs, summing to 2.4 min.", "r²SCAN+U single point, 13 runs (spin-polarised): from 6 s (20 atoms, 200 k-points, light settings) to 3.6 min (60 atoms, 72 k-points) on 16 vCPUs, summing to 6.0 min.", "r²SCAN+U search for the lowest filling of the orbitals, 3 runs (spin-polarised, light settings): from 11 s (20 atoms, 18 k-points) to 63 s (10 atoms, 3×3×3 k-mesh) on 4 vCPUs, summing to 97 s.", "r²SCAN+U relaxation (10 atoms, 432 k-points, spin-polarised, 5 steps): 16 s on 4 vCPUs (Intel Xeon 6975P-C).", "r²SCAN+U relaxation, 5 runs (spin-polarised): from 18 s (20 atoms, 90 k-points, 10 steps) to 6.0 min (60 atoms, 36 k-points, 7 steps) on 16 vCPUs (AMD EPYC), summing to 7.6 min.", "r²SCAN+U single point with band energies, 7 runs (spin-polarised): from 7 s (20 atoms, 200 k-points, bands at 8 k-points) to 8.9 min (60 atoms, 72 k-points, bands at 143 k-points) on 16 vCPUs (AMD EPYC), summing to 15 min.", "The learned potential PET-MAD, first guess at the structure, which DFT may not use (20 atoms): 20 s on 4 vCPUs (AMD EPYC).", "r²SCAN single point, 3 runs: from 12 s (10 atoms, 448 k-points) to 15 s (20 atoms, 60 k-points, spin-polarised) on 4 vCPUs (AMD EPYC), summing to 40 s.", "r²SCAN single point (20 atoms, 224 k-points): 9 s on 16 vCPUs (AMD EPYC).", "r²SCAN relaxation (20 atoms, 60 k-points, 5 steps): 6 s on 16 vCPUs (AMD EPYC).", "r²SCAN relaxation, 2 runs (20 atoms): 8 s (36 k-points, 2 steps) and 12 s (48 k-points, 7 steps) on 4 vCPUs (AMD EPYC).", "r²SCAN single point with band energies (10 atoms, 448 k-points, bands at 213 k-points): 6 s on 16 vCPUs (AMD EPYC).", "r²SCAN single point with band energies (10 atoms, 448 k-points, bands at 5 k-points): 11 s on 4 vCPUs (AMD EPYC).", "The learned potential PET-OMat, relaxations of the shaken end members, with the choice of their supercell (60 atoms): 31 s on 4 vCPUs (AMD EPYC).", "icet and the learned potential PET-OMat, search for a special quasirandom structure, and its relaxation to start DFT from (60 atoms): 34 s on 4 vCPUs (AMD EPYC).", "HSE06 single point with band energies (60 atoms, 18 k-points, bands at 4 k-points, spin-polarised): 6.0 min on 32 vCPUs (AMD EPYC).", "Together these used 11 vCPU-hours.", "Its runs, timed or not, include those on its pure end members."]}}